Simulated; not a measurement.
{"material": "amorphous Ga₂O₃ on InGaAs₂", "family": "amorphous insulators on silicon, germanium and other cubic channels", "design": {"channel": "InGaAs2", "host": "Ga", "guest": null, "share": 0.2, "nitrogen": 0}, "what": "band alignment of amorphous Ga₂O₃ and InGaAs₂(001), as the mean of 10 stacks", "method": "A stack is periodic, with two abrupt interfaces on InGaAs₂(001), and has no native oxide, interlayer, hydrogen or fixed charge. Both of the channel's faces end in Ga and In. The insulator has just enough extra anions to take the electrons of the faces' cut bonds. The channel is an unstrained, ordered cell of eight atoms, and not a random alloy. The insulator was melted and quenched between the faces by the learned potential PET-MAD, with every mass set to 25 u, under restraints that keep the channel whole, its back bonds free of anions, the anions apart and the film unpolarised. Then r²SCAN relaxed it for up to about eight steps at one k-point, with the channel's inner planes held, and lined up the two sides by the potentials at their atoms. The insulator's edges are medians over 6 cells of the glass alone, which PET-MAD quenched and r²SCAN relaxed. They are from PBE0 with 1/ε∞ of exact exchange, in one snapshot of PET-MAD's zero-point and 300 K vibrations. The channel's edges are HSE06's at r²SCAN's lattice, with the valence edge raised as spin–orbit coupling raises r²SCAN's. The code is our DFT code, but for the channel's lattice and spin–orbit shift and the glass's ε∞, which are VASP's. The optical permittivity is from r²SCAN in VASP.", "check_against_measurements": {"summary": "This method failed its check, against internal photoemission from one group on 12 channels and photoemission from seven groups on silicon. Between channels, a change in the insulator's conduction edge over the channel's valence edge was 0.68 eV off (root mean square), where 0.5 was allowed and predicting no change gives 0.70. A change of insulator was 0.69 eV off for electrons, against 0.64, and 0.87 for holes, against 0.92. Without silica, both were about twice as far off as predicting no change. Against internal photoemission, the conduction edges of insulators other than silica lay 0.5 eV too low on silicon, on average, and 0.5 eV too high on germanium. Barriers for holes were 0.7 eV too high on average, and Al₂O₃'s and HfO₂'s on silicon 0.9 to 2.3 eV too high. Nine of the alloy channels weren't compared, SiGe among them. The channel's gap, which the barrier for electrons subtracts, is unchecked, as are the density, the permittivity and the bonds.", "properties": {}}, "caveats": ["The potential feels no long-range field, and it sets where the ions near the interface end up, and so the interface's dipole. Melting eight pairs again in r²SCAN moved their mean barriers by up to 0.7 eV, and the standard errors leave that out.", "A stack has a gap if r²SCAN gives it over 0.3 eV at its one k-point. The others are averaged in, and the mean is unsound if they are the majority.", "By our own rule, a cell is partly crystallised if its cations' strongest Bragg peak is over half a perfect crystal's. Glassy ones have 0.15 to 0.4 of it, and some lie between.", "The hybrid's gaps of these glasses can miss those of real films by about 2 eV either way. Silica's is 9.9 eV against a measured 8.9 (Afanas'ev and Stesmans, 2000)."], "percent_of_stacks_with_a_gap": 100.0, "channel_gap_ev": 0.52, "values": {"electron_barrier_ev": 0.755, "hole_barrier_ev": 3.411, "insulator_gap_ev": 4.686, "density_g_cm3": 4.987, "optical_permittivity": 3.396}, "standard_errors_of_sampling": {"electron_barrier_ev": 0.111, "hole_barrier_ev": 0.095, "insulator_gap_ev": 0.081, "density_g_cm3": 0.094, "optical_permittivity": 0.054}, "standard_deviation_between_stacks_ev": 0.291, "with_the_glass_edges_from": {"r2scan": {"electron_barrier_ev": -0.003, "hole_barrier_ev": 2.055}, "hse06": {"electron_barrier_ev": 0.348, "hole_barrier_ev": 2.859}, "dielectric_dependent_pbe0_at_rest": {"electron_barrier_ev": 0.826, "hole_barrier_ev": 3.564}}, "partly_crystallised_but_counted_with_the_rest": {"stacks": "0 of 10", "cells_of_the_glass": "0 of 6"}, "definitions": "The barrier for holes is the channel's valence edge less the insulator's, and that for electrons is the insulator's conduction edge less the channel's. By our own rule, the glass's valence edge passes over one filled level for every 20 anions, which in oxides usually puts it 0.2 to 0.7 eV under the highest, and with nitrogen can put it further. Its conduction edge passes over up to as many empty levels that are spread over fewer than ten atoms.", "run_times": ["r²SCAN and HSE06 on the channel's crystal in our DFT code (8 atoms): 279 s on 16 vCPUs (AMD EPYC).", "melt, quench and vibrations of the glass with PET-MAD, 6 runs (125 atoms): 2,142 to 2,286 s each on 4 vCPUs (AMD EPYC).", "r²SCAN relaxation of the glass in our DFT code, 6 runs (125 atoms): 135 to 645 s each on 16 vCPUs (AMD EPYC, Intel Xeon).", "levels of the glass in our DFT code, once with HSE06 and twice with dielectric-dependent PBE0, 6 runs (125 atoms): 434 to 827 s each on 16 vCPUs (AMD EPYC).", "melt and quench of the insulator on the channel with PET-MAD, 10 runs (270 atoms): 715 to 1,886 s each on 16 vCPUs (AMD EPYC, Intel Xeon).", "r²SCAN relaxation of the stack in our DFT code, 10 runs (270 atoms): 262 to 925 s each on 16 vCPUs (AMD EPYC, Intel Xeon)."]}